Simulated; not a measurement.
{"formula": "Tb(OH)2Cl", "space_group": "P2_1/m", "property": "effective masses", "method": {"name": "r²SCAN without spin–orbit coupling or phonons, as the bare bands' conductivity masses, averaged over each edge's carriers at 300 K", "program": "Our DFT code and BoltzTraP2 26.3.1", "known_error": "We have no test with 4f electrons in the core, and in our tests against HSE06 with spin–orbit coupling, r²SCAN's mean masses were 8% off for the electrons of 12 semiconductors and 13% off for the holes of nine, which were mostly too light."}, "notes": ["The layers lie in the ab plane.", "A carrier's mass is the harmonic mean over directions.", "The distance to the next band is the least at one k-point, among the states within 0.1 eV of the edge.", "Real 4f levels, which are left out, can lie within the gap, and then take the place of a band edge.", "The remaining notes are on the crystal's structure and ground state.", "Tb is calculated as trivalent, with its 4f electrons held in the core, so their moment and levels are left out. Its PAW file is pslibrary's, regenerated with an added f projector that was set by agreement with VASP.", "Tb's filled 4f level can really lie above the anions' bands, and narrow the gap greatly.", "The gap in r²SCAN is usually too narrow, unless a real 4f level lies inside it."], "structure": {"cell": {"a": 6.183, "b": 3.656, "c": 6.654, "beta": 108.07}, "sites": [["Tb", "2e", 0.2094, 0.25, 0.383], ["O", "2e", 0.0538, 0.25, 0.6611], ["O", "2e", 0.603, 0.25, 0.4117], ["H", "2e", 0.156, 0.25, 0.8045], ["H", "2e", 0.6209, 0.25, 0.2724], ["Cl", "2e", 0.7365, 0.25, 0.9309]], "relaxed_in": "r²SCAN", "starting_structure": "a measured one from the Crystallography Open Database"}, "values": {"electron_mass_mₑ": 1.0, "electron_masses_by_direction_mₑ": {"at 7° from [101]": 0.78, "along b": 0.95, "at 11° from [10−1]": 1.9}, "electron_mass_within_layers_mₑ": 1.2, "electron_density_of_states_mass_mₑ": 1.1, "effective_density_of_conduction_states_at_300_K_per_cm3": 2.8e+19, "conduction_bottom_at": "Γ", "distance_to_the_next_conduction_band_eV": 0.77, "hole_mass_mₑ": 1.7, "hole_masses_by_direction_mₑ": {"at 5° from a": 0.83, "along b": 3.4, "at 5° from the normal to the ab plane": 3.9}, "hole_mass_within_layers_mₑ": 1.3, "hole_density_of_states_mass_mₑ": 2.2, "effective_density_of_valence_states_at_300_K_per_cm3": 8.2e+19, "valence_top_at": "Γ", "distance_to_the_next_valence_band_eV": 0.09}, "ground_state": {"method": "r²SCAN", "program": "our DFT code", "energy_above_hull_meV_per_atom": 0, "magnetic_order_without_4f_moments": "none"}, "run_times": {"this_property": ["Our DFT code, r²SCAN single point with band energies (12 atoms, 60 k-points, bands at 113 k-points): 12 s on 4 vCPUs (AMD EPYC).", "Our DFT code, r²SCAN single point with band energies, 4 runs (12 atoms, 60 k-points): from 7 s (bands at 263 k-points) to 8 s (bands at 288 k-points) on 16 vCPUs (AMD EPYC), summing to 29 s.", "BoltzTraP2, band interpolation and Boltzmann transport (12 atoms, 3 bands, 636 irreducible k-points): 9 s on 4 vCPUs (AMD EPYC).", "Together these used 9.1 vCPU-minutes."]}}